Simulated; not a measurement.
{"formula": "NiPd7", "space_group": "Fm-3m", "property": "orbital make-up of the electronic states", "method": {"name": "r²SCAN, with Löwdin's projections of the states", "program": "our DFT code", "known_error": "In our tests on 61 crystals, our DFT code and VASP agreed within 0.05 eV on a centre and 1 point on a share nine times in ten, but another choice of orbitals often changes a share by 10 to 60% of itself, and typically moves a centre by 0.1 eV, or by 0.3 for an early metal's d and 0.7 for a metal's p."}, "notes": ["Our DFT code projects the states on free atoms' orbitals, made orthogonal by Löwdin's method, and our own script averages over energy, so counts and shares are approximate.", "A shell's centre is the mean energy of the middle 80% of its filled states, over all its element's atoms, and its marks are the means around their 10% and 90% points. Its count includes its share of the bonds, so a formally empty shell has one too.", "Energies are from the Fermi level, and states are counted down to −12 eV. A shell may have gaps between its marks, so its centre is a mean and needn't be a level. Weight in a distant band can pull a mark far out, and the centre too.", "Densities of states are of both spins, and are converged to about 5%, except beside narrow peaks and in dips. Those at the Fermi level are averaged over about 0.1 eV, so beside a steep edge they take in its tail.", "The rest of the states lies in shells that aren't named, such as most elements' outer s, or in no orbital, as between the atoms. Most metals' empty p shells aren't projected on, so their neighbours' counts and shares take in part of that weight.", "The remaining notes are on the crystal's structure and ground state.", "r²SCAN can give a metal moments that are too large, or that the real one lacks, and can choose the wrong order."], "structure": {"cell": {"a": 7.757}, "sites": [["Ni", "4a", 0, 0, 0], ["Pd", "4b", 0.5, 0.5, 0.5], ["Pd", "24d", 0, 0.25, 0.25]], "relaxed_in": "r²SCAN", "starting_structure": "a calculated one from the Alexandria database"}, "values": {"filled_shells": {"Ni 3d": {"electrons_per_atom": 8.6, "centre_eV": -2.5, "lower_mark_eV": -4.3, "upper_mark_eV": -0.9}, "Pd 4d": {"electrons_per_atom": 9.3, "centre_eV": -2.72, "lower_mark_eV": -4.8, "upper_mark_eV": -0.7}}, "states_at_the_fermi_level_per_eV_per_atom": 1.14, "mean_states_per_eV_per_atom_in_ranges_from_the_fermi_level": {"−1.5 to 0 eV": 1.65, "−0.3 to 0 eV": 1.07, "0 to 0.3 eV": 1.05, "0 to 1.5 eV": 0.52}, "shares_at_the_fermi_level_percent": {"Pd 4d": 81, "Ni 3d": 11, "the rest": 8}, "states_at_the_fermi_level_per_eV_per_atom_of_its_element": {"Ni 3d": 1.01, "Pd 4d": 1.06}}, "ground_state": {"method": "r²SCAN", "program": "our DFT code", "energy_above_hull_meV_per_atom": 16, "magnetic_order": "ferromagnetic"}, "notes_on_the_results": {"notes": ["Within 1.5 eV of the Fermi level the density of states, per eV and atom and averaged over about 0.1 eV, is highest (2.08) at −1.25 eV. Within 1.5 eV of the Fermi level it is lowest (0.24) at +0.90 eV."]}, "run_times": {"this_property": ["Our DFT code, r²SCAN single point with density of states, 2 runs (8 atoms, 15×15×15 k-mesh for the density of states, spin-polarised): 2.7 min (8×8×8 k-mesh) and 7.8 min (12×12×12 k-mesh) on 4 vCPUs (Intel Xeon)."]}}